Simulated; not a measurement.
{"formula": "K2Na2W3MoO12", "space_group": "Amm2", "property": "band gap", "method": {"name": "HSE06, without phonons or spin–orbit coupling", "program": "dft", "known_error": "In our tests HSE06 left no gap in two magnets that are measured to have one of about 1 eV or more."}, "notes": ["The calculation keeps the crystal's symmetry, so it could miss a gap that needs orbitals or charges to order, or atoms to pair.", "Spin–orbit coupling, which is left out, can open a gap in a partly filled 4d or 5d shell.", "An atomic sphere holds only a third to three quarters of a 4d or 5d ion's spin.", "The remaining notes are on the crystal's structure and ground state.", "The magnetic orders were compared without spin–orbit coupling, which is strong on W, and can change which is lowest.", "r²SCAN+U can choose the wrong magnetic order, or give one to a crystal that really has none.", "With a U, an order of the d orbitals can distort a crystal far more than it really does."], "caution": "Some of these results are doubtful; see the notes after them.", "structure": {"cell": {"a": 7.872, "b": 7.859, "c": 15.708}, "sites": [["K", "8f", 0.2522, 0.2496, 0], ["Na", "8f", 0.2602, 0.2498, 0.2522], ["W", "2a", 0, 0, 0.1267], ["W", "2a", 0, 0, 0.3735], ["W", "2a", 0, 0, 0.6257], ["W", "2a", 0, 0, 0.8727], ["W", "2b", 0.5, 0, 0.1273], ["W", "2b", 0.5, 0, 0.6273], ["Mo", "2b", 0.5, 0, 0.3747], ["Mo", "2b", 0.5, 0, 0.8754], ["O", "2a", 0, 0, 0.0025], ["O", "2a", 0, 0, 0.2466], ["O", "2a", 0, 0, 0.5039], ["O", "2a", 0, 0, 0.7495], ["O", "2b", 0.5, 0, 0.0073], ["O", "2b", 0.5, 0, 0.2465], ["O", "2b", 0.5, 0, 0.5081], ["O", "2b", 0.5, 0, 0.7459], ["O", "4c", 0.2377, 0, 0.3727], ["O", "4c", 0.2385, 0, 0.8733], ["O", "4c", 0.2439, 0, 0.6289], ["O", "4c", 0.2522, 0, 0.128], ["O", "4d", 0, 0.2454, 0.8728], ["O", "4d", 0, 0.2462, 0.6273], ["O", "4e", 0.5, 0.2461, 0.1291], ["O", "4e", 0.5, 0.2497, 0.8728]], "relaxed_in": "r²SCAN+U (U = 3 eV on W and 2.7 eV on Mo)", "starting_structure": "a calculated one from the Materials Project"}, "values": {"band_gap_eV": 0.0, "sizes_of_the_largest_moments_within_atomic_spheres_μB": {"Mo": 0.86, "W": 0.12}}, "ground_state": {"method": "r²SCAN+U", "program": "dft", "energy_above_hull_meV_per_atom": 31, "band_gap_eV": 0.0, "band_gap_with_spin_orbit_eV": 0.0, "magnetic_order": "ferrimagnetic", "kind_of_order_is_decided_in_this_method": false}, "notes_on_the_results": {"notes": ["Neither spin has a gap at the Fermi level in HSE06.", "HSE06's state is the lower of two that were found with the d or f orbitals filled differently, by 2 meV per atom.", "HSE06's run for the gap ends with other moments than the ground state's: the net moment per formula unit goes from 2.57 to 1.08 μB.", "The remaining notes are on the crystal's structure and ground state.", "The crystal's structure is within 0.1 Å of space group Pmm2.", "The crystal's relaxation began in space group Pmm2 with 20 atoms in the primitive cell, and didn't keep that symmetry.", "The magnetic order is undecided, since an order that lay near or below parallel spins in rougher runs has no final run on this structure.", "The crystal comes out as a metal with its U, which suits insulators: a U favours moments, and an order of charges or orbitals that would open a gap can be missed."]}, "run_times": {"this_property": ["HSE06 single point with band energies, 2 runs (40 atoms, 36 k-points, bands at 9 k-points, spin-polarised): 4.6 to 11 min each on 32 vCPUs (Intel Xeon).", "PBEsol+U single point, 8 runs (40 atoms, 6 k-points, spin-polarised): 29 s to 2.8 min each on 4 vCPUs (Intel Xeon), summing to 7.1 min.", "PBEsol+U search for the lowest filling of the orbitals (40 atoms, 6 k-points, spin-polarised, light settings): 7.0 min on 4 vCPUs (Intel Xeon).", "Together these used 9.3 vCPU-hours."]}}